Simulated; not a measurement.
{"formula": "AcScGeO5", "space_group": "C2/c", "property": "electric field gradients and quadrupole couplings", "method": {"name": "r²SCAN", "program": "dft", "known_error": "In our tests on 74 crystals, 83 quadrupole couplings of various elements lay typically 10% from the measured ones, and within 25% four times in five, though small ones can be far off."}, "notes": ["The gradients are for atoms at rest. Vzz is the tensor's principal value of largest size. A coupling is the size of eQVzz/h, for the isotope's tabulated quadrupole moment Q (Stone, IAEA, INDC(NDS)-0833, 2021). A site's number counts its element's sites in the structure's order.", "We haven't compared a gradient at Ac with measurement, so the known error doesn't cover it.", "The values leave out spin–orbit coupling.", "The remaining notes are on the crystal's structure and ground state.", "The gap in r²SCAN is typically 20 to 30% too narrow, by our tests."], "caution": "Some of these results are doubtful; see the notes after them.", "structure": {"cell": {"a": 6.94, "b": 9.473, "c": 7.313, "beta": 110.94}, "sites": [["Sc", "4a", 0, 0, 0], ["Ac", "4e", 0, 0.3306, 0.25], ["Ge", "4e", 0, 0.6823, 0.25], ["O", "4e", 0, 0.0804, 0.25], ["O", "8f", 0.1075, 0.2105, 0.6139], ["O", "8f", 0.1758, 0.43, 0.9235]], "relaxed_in": "r²SCAN", "starting_structure": "a calculated one from the Alexandria database"}, "values": {"sites": {"Sc": {"Vzz_1e21_V_per_m2": -10.3, "asymmetry": 0.12, "Vzz_axis": "towards a neighbouring O", "isotope": "45Sc", "quadrupole_coupling_size_MHz": 54.8, "highest_NQR_line_MHz": 11.7}, "Ac": {"Vzz_1e21_V_per_m2": 50.8, "asymmetry": 0.44}, "Ge": {"Vzz_1e21_V_per_m2": 2.8, "asymmetry": 0.02, "isotope": "73Ge", "quadrupole_coupling_size_MHz": 13.3, "highest_NQR_line_MHz": 2.21}, "O1": {"Vzz_1e21_V_per_m2": -1.23, "asymmetry": 0.8, "isotope": "17O", "quadrupole_coupling_size_MHz": 0.762, "highest_NQR_line_MHz": 0.208}, "O2": {"Vzz_1e21_V_per_m2": 8.33, "asymmetry": 0.01, "isotope": "17O", "quadrupole_coupling_size_MHz": 5.16, "highest_NQR_line_MHz": 1.55}, "O3": {"Vzz_1e21_V_per_m2": 8.61, "asymmetry": 0.06, "isotope": "17O", "quadrupole_coupling_size_MHz": 5.33, "highest_NQR_line_MHz": 1.6}}}, "ground_state": {"method": "r²SCAN", "program": "dft", "energy_above_hull_meV_per_atom": 14, "magnetic_order": "none"}, "notes_on_the_results": {"notes": ["Among the atoms of Sc, Vzz lies along 2 different directions.", "Where the asymmetry is near 1, Vzz's sign and axis say little."]}, "run_times": {"this_property": ["r²SCAN single point with electric field gradients (16 atoms, 175 k-points): 11 s on 16 vCPUs (Intel Xeon)."]}}